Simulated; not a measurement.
{"formula": "Mn2Co3Zn", "space_group": "Cmmm", "property": "Bader charges", "method": {"name": "r²SCAN, with Bader's analysis of the density", "program": "our DFT code", "known_error": "In our tests on over 100 crystals, our DFT code's and VASP's mean charges of an element differed by 0.01 e in the median, and by about 0.3 e at most, in perchlorates, where our DFT code's match a calculation with all the electrons."}, "notes": ["Sites are numbered by element in the order of the structure's list, and are given only where an element's atoms differ by 0.05 e or more.", "A Bader charge is not an oxidation state: in a salt it's usually smaller, and in an alloy it also counts how the atoms share the space.", "Our own script averages the atoms' charges, and gives any maximum of the density on a bond between two like atoms of a non-metal or metalloid to those atoms.", "Electrons between the atoms, as in an electride, count as an atom's unless the density has a maximum there.", "The remaining notes are on the crystal's structure and ground state.", "r²SCAN puts the magnetic metals Cr, Fe and Co too low in energy beside many of their compounds, so one that has been made can seem unstable, most of all where that element is among its competing phases.", "r²SCAN can give a metal moments that are too large, or that the real one lacks, and can choose the wrong order.", "r²SCAN's large moments on Mn made several metals' volumes over 5% too large in our tests."], "values": {"mean_charges_e": {"Mn": 0.45, "Co": -0.31, "Zn": 0.01}, "charges_of_unlike_sites_e": {"Co1": -0.23, "Co2": -0.35}, "mean_basin_volumes_Å3": {"Mn": 11.0, "Co": 12.6, "Zn": 11.7}}, "structure": {"cell": {"a": 4.029, "b": 11.984, "c": 2.954}, "sites": [["Mn", "4i", 0, 0.3308, 0], ["Co", "2c", 0.5, 0, 0.5], ["Co", "4j", 0, 0.1639, 0.5], ["Zn", "2a", 0, 0, 0]], "relaxed_in": "r²SCAN", "starting_structure": "a calculated one from the Alexandria database"}, "ground_state": {"method": "r²SCAN", "program": "our DFT code", "energy_above_hull_meV_per_atom": 100, "magnetic_order": "ferromagnetic"}, "run_times": {"this_property": ["Our DFT code, r²SCAN single point with Bader charges (6 atoms, 1,188 k-points, spin-polarised): 1.8 min on 4 vCPUs (AMD EPYC)."]}}